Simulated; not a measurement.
{"formula": "Ca4RhSn8", "space_group": "Pmm2", "property": "orbital make-up of the electronic states", "method": {"name": "r²SCAN, with Löwdin's projections of the states", "program": "our DFT code", "known_error": "In our tests on 61 crystals, our DFT code and VASP agreed within 0.05 eV on a centre and 1 point on a share nine times in ten, but another choice of orbitals often changes a share by 10 to 60% of itself, and typically moves a centre by 0.1 eV, or by 0.3 for an early metal's d and 0.7 for a metal's p."}, "notes": ["Our DFT code projects the states on free atoms' orbitals, made orthogonal by Löwdin's method, and our own script averages over energy, so counts and shares are approximate.", "A shell's centre is the mean energy of the middle 80% of its filled states, over all its element's atoms, and its marks are the means around their 10% and 90% points. Its count includes its share of the bonds, so a formally empty shell has one too.", "Energies are from the Fermi level, and states are counted down to −12 eV, or −17 for Sn 5s and Sn 5p. A shell may have gaps between its marks, so its centre is a mean and needn't be a level. Weight in a distant band can pull a mark far out, and the centre too.", "Densities of states are of both spins, and are converged to about 5%, except beside narrow peaks and in dips. Those at the Fermi level are averaged over about 0.1 eV, so beside a steep edge they take in its tail.", "The rest of the states lies in shells that aren't named, such as most elements' outer s, or in no orbital, as between the atoms. Most metals' empty p shells aren't projected on, so their neighbours' counts and shares take in part of that weight.", "The empty d shell of Ca is projected on for the shares, and not for the counts.", "The d shell of Ca is wide enough to take in part of the neighbours' states, so its weight at the Fermi level can be too high.", "These states are calculated without spin–orbit coupling, which would split Sn 5p."], "values": {"filled_shells": {"Rh 4d": {"electrons_per_atom": 8.6, "centre_eV": -2.72, "lower_mark_eV": -4.4, "upper_mark_eV": -1.1}, "Sn 5s": {"electrons_per_atom": 1.6, "centre_eV": -7.11, "lower_mark_eV": -9.3, "upper_mark_eV": -2.9}, "Sn 5p": {"electrons_per_atom": 2.9, "centre_eV": -2.44, "lower_mark_eV": -6.4, "upper_mark_eV": -0.5}}, "states_at_the_fermi_level_per_eV_per_atom": 0.5, "mean_states_per_eV_per_atom_in_ranges_from_the_fermi_level": {"−1.5 to 0 eV": 0.55, "−0.3 to 0 eV": 0.49, "0 to 0.3 eV": 0.49, "0 to 1.5 eV": 0.44}, "shares_at_the_fermi_level_percent": {"Sn 5p": 55, "Ca 3d": 24, "Rh 4d": 8, "Sn 5s": 8, "the rest": 5}, "states_at_the_fermi_level_per_eV_per_atom_of_its_element": {"Ca 3d": 0.39, "Rh 4d": 0.52, "Sn 5s": 0.061, "Sn 5p": 0.45}}, "structure": {"cell": {"a": 4.524, "b": 4.676, "c": 16.388}, "sites": [["Ca", "1a", 0, 0, 0], ["Ca", "1b", 0, 0.5, 0.4814], ["Ca", "1c", 0.5, 0, 0.1755], ["Ca", "1d", 0.5, 0.5, 0.6938], ["Rh", "1a", 0, 0, 0.7893], ["Sn", "1a", 0, 0, 0.333], ["Sn", "1a", 0, 0, 0.6319], ["Sn", "1b", 0, 0.5, 0.1537], ["Sn", "1b", 0, 0.5, 0.8621], ["Sn", "1c", 0.5, 0, 0.5188], ["Sn", "1c", 0.5, 0, 0.8611], ["Sn", "1d", 0.5, 0.5, 0.0166], ["Sn", "1d", 0.5, 0.5, 0.3167]], "relaxed_in": "r²SCAN", "starting_structure": "a calculated one from the Alexandria database"}, "ground_state": {"method": "r²SCAN", "program": "our DFT code", "energy_above_hull_meV_per_atom": 104, "magnetic_order": "none"}, "notes_on_the_results": {"notes": ["Within 1.5 eV of the Fermi level the density of states, per eV and atom and averaged over about 0.1 eV, is highest (0.64) at the lower end of that range. Within 1.5 eV of the Fermi level it is lowest (0.33) at the upper end of that range."]}, "run_times": {"this_property": ["Our DFT code, r²SCAN single point with density of states, 2 runs (13 atoms, 192 k-points, 840-point k-mesh for the density of states): 1.8 to 2.1 min each on 16 vCPUs (Intel Xeon).", "Of these, the runs added for the analysis of the shells (methods run: r²SCAN) used 29 vCPU-minutes.", "Of these, the runs added for the analysis of the Fermi level (methods run: r²SCAN) used 34 vCPU-minutes.", "A calculation may also rest on runs that weren't added for it."]}}